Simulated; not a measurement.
{"formula": "C2H2Cl4", "space_group": "P2_12_12_1", "property": "electric field gradients and quadrupole couplings", "method": {"name": "r²SCAN+rVV10", "program": "dft", "known_error": "In our tests on 74 crystals, 83 quadrupole couplings of various elements lay typically 10% from the measured ones, and within 25% four times in five, though small ones can be far off."}, "notes": ["The gradients are for atoms at rest. Vzz is the tensor's principal value of largest size. A coupling is the size of eQVzz/h, for the isotope's tabulated quadrupole moment Q (Stone, IAEA, INDC(NDS)-0833, 2021). A site's number counts its element's sites in the structure's order.", "Our tests had no ²H. Where water or a CH₃, NH₃ or NH₄ group turns, a measured coupling is an average, and can be far smaller.", "The remaining notes are on the crystal's structure and ground state.", "In a crystal of molecules, the gap in r²SCAN+rVV10 was typically 35 to 45% narrower than by G₀W₀ in our tests."], "structure": {"cell": {"a": 8.589, "b": 10.265, "c": 12.637}, "sites": [["C", "4a", 0.2251, 0.0853, 0.2909], ["C", "4a", 0.2263, 0.3485, 0.7641], ["C", "4a", 0.2507, 0.1589, 0.3941], ["C", "4a", 0.252, 0.4218, 0.8675], ["H", "4a", 0.1515, 0.7744, 0.8844], ["H", "4a", 0.165, 0.4998, 0.354], ["H", "4a", 0.1646, 0.6958, 0.2389], ["H", "4a", 0.1692, 0.968, 0.771], ["Cl", "4a", 0.0715, 0.9703, 0.2997], ["Cl", "4a", 0.0783, 0.4931, 0.9163], ["Cl", "4a", 0.0865, 0.2543, 0.4303], ["Cl", "4a", 0.0863, 0.2225, 0.7766], ["Cl", "4a", 0.1694, 0.4608, 0.6641], ["Cl", "4a", 0.1647, 0.6845, 0.4628], ["Cl", "4a", 0.1897, 0.1976, 0.187], ["Cl", "4a", 0.1994, 0.953, 0.9959]], "relaxed_in": "r²SCAN+rVV10", "starting_structure": "a measured one from the Crystallography Open Database"}, "values": {"sites": {"C1": {"Vzz_1e21_V_per_m2": -4.01, "asymmetry": 0.67}, "C2": {"Vzz_1e21_V_per_m2": -3.99, "asymmetry": 0.68}, "C3": {"Vzz_1e21_V_per_m2": -3.98, "asymmetry": 0.68}, "C4": {"Vzz_1e21_V_per_m2": -3.94, "asymmetry": 0.68}, "H1": {"Vzz_1e21_V_per_m2": 2.59, "asymmetry": 0.01, "isotope": "2H", "quadrupole_coupling_size_MHz": 0.179, "highest_NQR_line_MHz": 0.135}, "H2": {"Vzz_1e21_V_per_m2": 2.62, "asymmetry": 0.01, "isotope": "2H", "quadrupole_coupling_size_MHz": 0.181, "highest_NQR_line_MHz": 0.136}, "H3": {"Vzz_1e21_V_per_m2": 2.61, "asymmetry": 0.01, "isotope": "2H", "quadrupole_coupling_size_MHz": 0.181, "highest_NQR_line_MHz": 0.136}, "H4": {"Vzz_1e21_V_per_m2": 2.6, "asymmetry": 0.0, "isotope": "2H", "quadrupole_coupling_size_MHz": 0.18, "highest_NQR_line_MHz": 0.135}, "Cl1": {"Vzz_1e21_V_per_m2": 37.9, "asymmetry": 0.02, "Vzz_axis": "towards a neighbouring C", "isotope": "35Cl", "quadrupole_coupling_size_MHz": 74.9, "highest_NQR_line_MHz": 37.5}, "Cl2": {"Vzz_1e21_V_per_m2": 37.9, "asymmetry": 0.02, "Vzz_axis": "towards a neighbouring C", "isotope": "35Cl", "quadrupole_coupling_size_MHz": 74.9, "highest_NQR_line_MHz": 37.5}, "Cl3": {"Vzz_1e21_V_per_m2": 37.7, "asymmetry": 0.03, "Vzz_axis": "towards a neighbouring C", "isotope": "35Cl", "quadrupole_coupling_size_MHz": 74.4, "highest_NQR_line_MHz": 37.2}, "Cl4": {"Vzz_1e21_V_per_m2": 37.8, "asymmetry": 0.04, "Vzz_axis": "towards a neighbouring C", "isotope": "35Cl", "quadrupole_coupling_size_MHz": 74.7, "highest_NQR_line_MHz": 37.4}, "Cl5": {"Vzz_1e21_V_per_m2": 37.9, "asymmetry": 0.03, "Vzz_axis": "towards a neighbouring C", "isotope": "35Cl", "quadrupole_coupling_size_MHz": 74.8, "highest_NQR_line_MHz": 37.4}, "Cl6": {"Vzz_1e21_V_per_m2": 38.2, "asymmetry": 0.04, "Vzz_axis": "towards a neighbouring C", "isotope": "35Cl", "quadrupole_coupling_size_MHz": 75.4, "highest_NQR_line_MHz": 37.7}, "Cl7": {"Vzz_1e21_V_per_m2": 37.9, "asymmetry": 0.03, "Vzz_axis": "towards a neighbouring C", "isotope": "35Cl", "quadrupole_coupling_size_MHz": 75.0, "highest_NQR_line_MHz": 37.5}, "Cl8": {"Vzz_1e21_V_per_m2": 38.1, "asymmetry": 0.04, "Vzz_axis": "towards a neighbouring C", "isotope": "35Cl", "quadrupole_coupling_size_MHz": 75.2, "highest_NQR_line_MHz": 37.6}}}, "ground_state": {"method": "r²SCAN+rVV10", "program": "dft", "energy_above_hull_meV_per_atom": 85, "magnetic_order": "none"}, "notes_on_the_results": {"notes": ["By Löwdin's projections, Cl6's p orbital along the axis of Vzz holds 1.24 electrons, and the two across it 1.95 each on average; Cl7's p orbital along the axis of Vzz holds 1.24 electrons, and the two across it 1.95 each on average; Cl8's p orbital along the axis of Vzz holds 1.24 electrons, and the two across it 1.95 each on average. These counts move charge from anions to cations, so they compare only between sites with like neighbours, and to about 0.03 electron. In our tests such counts followed large changes of a gradient, but not always those of about 10%.", "The remaining notes are on the crystal's structure and ground state.", "Its volume ends 7% smaller than in the measured structure from which it began. The calculation leaves out thermal and zero-point expansion."]}, "run_times": {"this_property": ["r²SCAN+rVV10 single point with electric field gradients (64 atoms, 36 k-points): 45 s on 16 vCPUs (Intel Xeon).", "r²SCAN+rVV10 single point (64 atoms, 36 k-points): 1.8 min on 16 vCPUs (Intel Xeon).", "Together these used 40 vCPU-minutes."]}}